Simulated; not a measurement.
{"formula": "Cr3FeAl2", "space_group": "P4mm", "property": "magnetic ordering temperature, exchange couplings and magnons", "method": {"name": "r²SCAN linear response, with a classical Monte Carlo", "program": "The DFT code and UppASD 6.0.2"}, "notes": ["The spins are turned slightly, with all the electrons free to relax, and the energy is mapped on E = −Σ J e·e over pairs of unit vectors, so a positive J favours parallel spins.", "The model leaves out anisotropy, which can hold a collinear order against a small gain.", "The Curie–Weiss temperature is much rougher than an ordering temperature, and can have the wrong sign where couplings compete.", "A coupling's neighbours are the number of such pairs that an atom of its first site has, on average.", "An element's sites are numbered as they come in the structure.", "The remaining notes are on the crystal's structure and ground state.", "r²SCAN puts the magnetic metals Cr, Fe and Co too low in energy beside many of their compounds, so one that has been made can seem unstable, most of all where that element is among its competing phases.", "r²SCAN can give a metal moments that are too large, or that the real one lacks, and can choose the wrong order.", "r²SCAN's large moments on Cr made several metals' volumes over 5% too large in our tests."], "caution": "Some of these results are doubtful; see the notes after them.", "values": {"curie_temperature_K": null, "mean_field_temperature_K": null, "curie_weiss_temperature_K": -2010, "model_keeps_the_order": false, "magnon_bandwidth_meV": null, "mean_spins_with_what_they_induce_μB": {"Cr1": 0.98, "Cr2": 2.5, "Cr3": 2.67, "Fe": 2.58}, "chief_couplings": [{"pair": "Cr2–Cr3", "distance_Å": 2.47, "neighbours": 4, "spins": "opposed", "J_meV": -191.5}, {"pair": "Cr1–Fe", "distance_Å": 2.49, "neighbours": 4, "spins": "opposed", "J_meV": 27.3}, {"pair": "Cr1–Cr1", "distance_Å": 3.0, "neighbours": 4, "spins": "parallel", "J_meV": -6.7}, {"pair": "Cr2–Cr2", "distance_Å": 3.0, "neighbours": 4, "spins": "parallel", "J_meV": 5.4}, {"pair": "Cr3–Cr3", "distance_Å": 3.0, "neighbours": 4, "spins": "parallel", "J_meV": 4.0}, {"pair": "Fe–Fe", "distance_Å": 3.0, "neighbours": 4, "spins": "parallel", "J_meV": 26.3}, {"pair": "Fe–Fe", "distance_Å": 4.24, "neighbours": 4, "spins": "parallel", "J_meV": -20.1}, {"pair": "Cr1–Cr2", "distance_Å": 3.06, "neighbours": 1, "spins": "parallel", "J_meV": -35.6}, {"pair": "Cr1–Cr2", "distance_Å": 4.29, "neighbours": 4, "spins": "parallel", "J_meV": 12.2}, {"pair": "Cr2–Fe", "distance_Å": 4.86, "neighbours": 4, "spins": "opposed", "J_meV": -19.3}, {"pair": "Cr2–Fe", "distance_Å": 4.88, "neighbours": 4, "spins": "opposed", "J_meV": -10.9}]}, "structure": {"cell": {"a": 2.996, "c": 8.773}, "sites": [["Cr", "1a", 0, 0, 0], ["Cr", "1a", 0, 0, 0.3492], ["Cr", "1b", 0.5, 0.5, 0.4943], ["Fe", "1b", 0.5, 0.5, 0.8504], ["Al", "1a", 0, 0, 0.6849], ["Al", "1b", 0.5, 0.5, 0.1675]], "relaxed_in": "r²SCAN", "starting_structure": "a guess, made by putting other elements into another crystal's structure, and relaxing or resizing it with learned potentials"}, "ground_state": {"method": "r²SCAN", "program": "dft", "energy_above_hull_meV_per_atom": 130, "magnetic_order": "ferrimagnetic"}, "repeats": [{"of": "the spins' linear response", "report": ["It gave no result. No other code that we have gives this response for a metal."]}], "notes_on_the_results": {"notes": ["In this calculation it is a metal.", "All of one atom's couplings add up to: Cr1 −36.2, Cr2 +856, Cr3 +825, Fe +4.38 meV. In such a sum each counts as positive where it favours this order. The model fades them out between 12 and 24 Å, and each sum is of the faded ones, though the chief couplings are given whole. In the model, parallel spins lie 414 meV per spin above this order, with the structure held.", "Cooled in UppASD, the model ends in a spiral or canted state, 28 meV per spin below this order. That gain is 11.9% of the cooled state's energy. In that state the Cr1–Fe pairs at 2.49 Å that are opposed in this order have a mean cosine of +0.49, and the Cr2–Fe pairs at 4.86 Å that are opposed in this order have a mean cosine of −0.03.", "In a classical Monte Carlo (UppASD) the cooled state orders at 1610 K, against 3050 K in mean field. Since that state isn't the collinear order that was calculated, neither of its temperatures is given as a value. Couplings from small turns may not hold so far from the calculated order, so they suggest only that turning some spins would lower it. In a ferrimagnet the Curie–Weiss temperature describes only the susceptibility far above the transition, and says little about the transition itself.", "The response is on a k-mesh of 1,152 points, with a smearing of 0.1 eV.", "A metal's distant couplings converge slowly. In our test on 142 metals of up to 16 atoms, by the force theorem, a k-mesh 1.5 times as fine, with the couplings faded out by 36 Å, changed the mean-field temperature by a median 1%. It changed those stiffnesses and magnon speeds that we would give as values by a median 3%, and one in ten by over 14%, and it reversed the order's stability against small turns in 9 of the metals."]}, "run_times": {"this_property": ["r²SCAN single point (6 atoms, 243 k-points, spin-polarised, light settings): 8 s on 4 vCPUs (Intel Xeon).", "r²SCAN single point with exchange couplings (6 atoms, 1,152 k-points, spin-polarised): 13 min on 4 vCPUs (Intel Xeon).", "UppASD, classical Heisenberg Monte Carlo temperature scan with the model's ground state (4 spins and 5,896 couplings per cell, supercells of some thousands of spins): 19 min on 4 vCPUs (AMD EPYC).", "Together these used 2.2 vCPU-hours."]}}